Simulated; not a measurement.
{"formula": "Sr2NiZn2As3", "space_group": "P6_3/mmc", "property": "band gap", "method": {"name": "HSE06, without phonons or spin–orbit coupling", "program": "dft", "known_error": "In our tests HSE06 closed several narrow gaps, of up to 0.3 eV, and an optical one of 0.75 eV. A zero can also be false where the real crystal has a lower symmetry."}, "caution": "Some of these results are doubtful; see the notes after them.", "values": {"band_gap_eV": 0.0}, "structure": {"cell": {"a": 4.156, "c": 23.515}, "sites": [["Sr", "4e", 0, 0, 0.1562], ["Ni", "2c", "1/3", "2/3", 0.25], ["Zn", "4f", "1/3", "2/3", 0.5396], ["As", "2d", "1/3", "2/3", 0.75], ["As", "4f", "1/3", "2/3", 0.0709]], "relaxed_in": "r²SCAN", "starting_structure": "a calculated one, made by putting other elements into a structure from the Materials Project or the Crystallography Open Database and relaxing it with the learned potential PET-OMat"}, "ground_state": {"method": "r²SCAN", "program": "dft", "energy_above_hull_meV_per_atom": 42, "band_gap_eV": 0.0, "magnetic_order": "ferromagnetic", "kind_of_order_is_decided_in_this_method": false}, "notes_on_the_results": {"notes": ["Neither spin has a gap at the Fermi level in HSE06.", "The moments change markedly in HSE06: one on Ni is 0.04 μB, against 0.23 μB in r²SCAN.", "The remaining notes are on the crystal's structure and ground state.", "The magnetic order is undecided, since the lowest states are too close to rank with confidence. DFT often gives a metal weak moments that the real one lacks, so this one's may not be real."]}, "run_times": {"this_property": ["HSE06 single point with band energies (16 atoms, 98 k-points, bands at 7 k-points, spin-polarised): 2.7 min on 32 vCPUs (Intel Xeon)."]}}